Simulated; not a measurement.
{"formula": "BaRh2Zn", "space_group": "R-3m", "property": "relaxed structure and formation energy", "method": {"name": "r²SCAN", "program": "dft", "known_error": "On alloys and other crystals with few anions or none in our tests, it missed measured formation enthalpies by 0.05 eV per atom and volumes by 1.5% on average. Its competing phases and elements may have used any of our builds. Put on one zero, their energies agreed within 0.13 meV per atom in nine of ten, but about one magnetic run in fifty ended in another state."}, "notes": ["A learned potential took the relaxation's first steps, and DFT finished it. No distortion of lower symmetry was looked for, except any that an order of spins or orbitals brings, so the crystal may be unstable against one.", "The hull is built from a list of measured and predicted phases of these elements, in the same method. Most of those were relaxed by a learned potential and then loosely by DFT, which in a few left the potential's cell as it was.", "In our tests the cohesive energies of 22 transition metals missed by 0.4 eV per atom on average, and a compound carries its elements' errors in proportion.", "The states at the Fermi level are averaged over about 0.1 eV.", "The formation energy is relative to bcc Ba, fcc Rh and hcp Zn.", "Our list of phases has no other structure of this formula, so none was compared."], "values": {"formation_energy_eV_per_atom": -0.356, "energy_above_hull_meV_per_atom": 0, "cohesive_energy_eV_per_atom": 3.95, "band_gap_eV": 0.0, "states_at_fermi_level_per_eV_per_atom": 0.54, "unenhanced_sommerfeld_coefficient_mJ_per_K2_per_mol_of_atoms": 1.27, "density_g_per_cm3": 7.21, "volume_Å3_per_atom": 23.52, "magnetic_order": "none", "dimensions_of_bonding": 3, "is_polar": false, "nearest_neighbours_Å": {"Rh–Zn": 2.57, "Ba–Rh": 2.9}, "neighbours": {"Ba": "8 Rh (2 at 2.90 and 6 at 3.64 Å, the nearest two 180° apart) and 6 Zn at 3.76 Å", "Rh": "3 Zn at 2.57 Å, 3 Rh at 2.59 Å and 4 Ba (1 at 2.90 and 3 at 3.64 Å)", "Zn": "6 Rh at 2.57 Å and 6 Ba at 3.76 Å [distorted icosahedron]"}, "lowest_mixture_of_other_formulas": [{"formula": "Ba2Rh3", "space_group": "Cmce", "share_of_atoms": 0.417, "formation_energy_eV_per_atom": -0.202, "structure_is_from": "OQMD"}, {"formula": "Ba3Rh4Zn4", "space_group": "I-43m", "share_of_atoms": 0.306, "formation_energy_eV_per_atom": -0.416, "structure_is_from": "OQMD"}, {"formula": "RhZn", "space_group": "Pm-3m", "share_of_atoms": 0.278, "formation_energy_eV_per_atom": -0.436, "structure_is_from": "the Materials Project"}], "energy_above_that_mixture_meV_per_atom": -24}, "structure": {"cell": {"a": 4.45, "c": 16.457}, "sites": [["Ba", "3a", 0, 0, 0], ["Rh", "6c", 0, 0, 0.1764], ["Zn", "3b", 0, 0, 0.5]], "relaxed_in": "r²SCAN", "before_relaxation": {"source": "a calculated one from the Alexandria database", "space_group": "R-3m", "cell": {"a": 4.492, "c": 16.711}, "sites": [["Ba", "3a", 0, 0, 0], ["Rh", "6c", 0, 0, 0.1783], ["Zn", "3b", 0, 0, 0.5]]}}, "notes_on_the_results": {"notes": ["The relaxed crystal is itself among the listed phases, one from Alexandria.", "No lower state came from starting with parallel or opposed spins."]}, "run_times": {"relaxation_and_ground_state": ["The learned potential PET-MAD, first guess at the structure, which DFT may not use (4 atoms): 10 s on 4 vCPUs (Intel Xeon).", "r²SCAN single point, 9 runs: from 6 s (4 atoms, 108 k-points, spin-polarised) to 13 s (8 atoms, 256 k-points, spin-polarised, light settings) on 4 vCPUs (AMD EPYC), summing to 75 s.", "r²SCAN single point, 2 runs (8 atoms, 256 k-points, spin-polarised, light settings): 6 to 7 s each on 16 vCPUs (AMD EPYC).", "r²SCAN relaxation (4 atoms, 500 k-points, 5 steps): 13 s on 4 vCPUs (AMD EPYC).", "r²SCAN relaxation (4 atoms, 2,560 k-points, 4 steps): 12 s on 16 vCPUs (AMD EPYC).", "r²SCAN single point with band energies (4 atoms, 675 k-points, bands at 264 k-points): 19 s on 4 vCPUs (AMD EPYC).", "Together these used 14 vCPU-minutes."]}}